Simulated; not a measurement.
{"formula": "Eu2O2(SO4)", "space_group": "C2/c", "property": "relaxed structure and ground state", "method": {"name": "revPBE+D3", "program": "dft", "in_general": "The crystal is relaxed with density functional theory in a plane-wave PAW code, using revPBE+D3, with spin. That is revPBE, a GGA functional, with the D3(BJ) correction for dispersion forces. DFT starts from a learned potential's guess (PET-MAD or PET-OMat) where that lies near the starting structure, and from the starting structure too where the guess goes far. A few collinear magnetic orders are tried wherever a moment survives, and the relaxation keeps the starting symmetry unless such an order lowers it. All this is at 0 K, for perfectly ordered crystals, without zero-point energy, spin–orbit coupling or a Hubbard U.", "caveats": ["The ground state's runs didn't search the filling of the open d or f shell, so a state of lower energy, perhaps with a gap, may have been missed."]}, "notes": ["Eu's 4f electrons are in the valence. Functionals often place such levels poorly, and we haven't tested revPBE+D3 on them."], "caution": "Some of these results are doubtful; see the notes after them.", "values": {"volume_Å3_per_atom": 12.61, "density_g_per_cm3": 6.32, "formation_energy_eV_per_atom": -2.363, "band_gap_eV": 0.0, "magnetic_order": "ferromagnetic", "net_spin_moment_μB_per_formula_unit": 12.0, "largest_atomic_spin_moment_μB": 6.03}, "structure": {"cell": {"a": 13.705, "b": 4.233, "c": 8.221, "beta": 107.88}, "sites": [["Eu", "8f", 0.1699, 0.0095, 0.0843], ["S", "4e", 0, 0.444, 0.25], ["O", "8f", 0.0009, 0.2355, 0.3982], ["O", "8f", 0.0942, 0.3587, 0.7967], ["O", "8f", 0.2451, 0.4805, 0.6226]], "relaxed_in": "revPBE+D3", "starting_structure": "a measured one from the Crystallography Open Database", "before_relaxation": {"space_group": "C2/c", "cell": {"a": 13.67, "b": 4.193, "c": 8.139, "beta": 107.46}, "sites": [["Eu", "8f", 0.1698, 0.0046, 0.0847], ["S", "4e", 0, 0.4598, 0.25], ["O", "8f", 0.0003, 0.2309, 0.3951], ["O", "8f", 0.0925, 0.3553, 0.7958], ["O", "8f", 0.2461, 0.4889, 0.6237]]}}, "measured": ["Measured at an unlisted temperature: a = 13.670 Å, b = 4.193 Å, c = 8.139 Å and β = 107.46° (Zeitschrift für anorganische und allgemeine Chemie 628, 2171, 2002; COD 1531329). The relaxed volume is 2.0% larger. In the measured cell, the relaxed fractional coordinates put every atom within 0.07 Å of its measured place."], "notes_on_the_results": {"notes": ["Relaxed Eu₂O₂(SO₄): space group C2/c, 18 atoms in the primitive cell, 12.61 Å³ per atom, 6.32 g/cm³", "Neighbours: Eu has 8 O at 2.29 to 2.77 Å [1 more O at 3.13 Å]. S has 4 O (2 at 1.49 and 2 at 1.50 Å). O1 has 1 S at 1.50 Å and 2 Eu at 2.57 Å. O2 has 1 S at 1.49 Å and 2 Eu at 2.71 and 2.77 Å. O3 has 4 Eu at 2.29 to 2.37 Å. The shortest Eu–Eu distance is 3.57 Å.", "Formation energy: −2.363 eV per atom, from bcc Eu (space group Im-3m, antiferromagnetic in revPBE+D3), orthorhombic S₈ (space group Fddd) and O₂ molecules.", "A moment of about 6 μB marks Eu as trivalent, or nearly so. The real trivalent ion has no moment in its ground state, since its orbital moment, which is left out here, cancels its spin. Functionals also tend to put its one empty majority-spin 4f level too low, which can make a gap far too narrow.", "Magnetism: undecided, since the lowest states are too close to rank with confidence. One has opposed spins and no net moment, and the results here are for another, which is ferromagnetic, with a net moment of 12.00 μB per formula unit (μ₀M = 1.232 T). The moments within atomic spheres, whose radii are about 0.4 of each atom's shortest bond and so grow with it, are Eu 6.03, O3 −0.24 μB.", "This is the lowest state found from 11 collinear starts. On the structure relaxed from parallel spins, rougher runs with fewer k-points give the states these energies in meV per Eu, by the share of Eu–Eu pairs that are opposed: parallel, 0; none at 3.57 Å, none at 3.61 Å and all at 4.43 Å, +1.3; half at 3.57 Å, half at 3.61 Å and half at 4.43 Å, +67; all at 3.57 Å, none at 3.61 Å and all at 4.43 Å, +83. With the full k-points, and relaxed only where that promised a gain, the best other state lies 1.3 meV per Eu higher. The list leaves out further states, from +83 up.", "Band gap (revPBE+D3): none, so it is a metal. The density of states at the Fermi level, averaged over about 0.1 eV, is 1.01 per eV per atom. Its spin polarisation is 100%, in favour of the majority spin. It is a half-metal: the minority spin has a gap of 4.96 eV, with the Fermi level 1.09 eV above the gap's lower edge."], "on_the_method": {"caveats": ["A moment of about 6 μB marks Eu as trivalent, or nearly so. The real trivalent ion has no moment in its ground state, since its orbital moment, which is left out here, cancels its spin. Functionals also tend to put its one empty majority-spin 4f level too low, which can make a gap far too narrow."]}}, "run_times": {"this_calculation": ["revPBE+D3 single point, 4 runs (18 atoms, spin-polarised): from 11 s (48 k-points) to 25 s (108 k-points, light settings) on 4 vCPUs (AMD EPYC), summing to 70 s.", "revPBE+D3 single point, 13 runs (spin-polarised): from 6 s (18 atoms, 128 k-points, light settings) to 40 s (18 atoms, 432 k-points) on 16 vCPUs, summing to 3.8 min.", "revPBE+D3 relaxation (18 atoms, 200 k-points, spin-polarised, 7 steps): 46 s on 16 vCPUs (Intel Xeon).", "revPBE+D3 single point with band energies, 2 runs (18 atoms, 432 k-points, spin-polarised): 16 s (bands at 12 k-points) and 28 s (bands at 282 k-points) on 16 vCPUs (AMD EPYC).", "s-dftd3, D3 dispersion energies at several volumes (18 atoms): 1 s on 4 vCPUs (Intel Xeon).", "Together these used 90 vCPU-minutes."]}}